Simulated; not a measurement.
{"material": "amorphous Zn₅₇Sn₄₃ oxide", "family": "amorphous oxide semiconductors", "design": {"base": "Zn", "second": "Sn", "second_percent": 43, "third": null, "third_percent": 0, "fourth": null, "fourth_percent": 0}, "nominal_atomic_percent": {"O": 58.85, "Sn": 17.7, "Zn": 23.46}, "method": "The learned potential PET-MAD-S 1.6 cooled 6 melts of about 102 atoms (starting temperature 2900 to 3500 K) at 64 to 78 K/ps, with its pressure corrected to DFT's, to 45% of their starting temperature, and then to 300 K in a few ps. r²SCAN+rVV10 then relaxed each glass's atoms and volume at 0 K. Springs kept the hot anions from pairing. So fast a quench leaves more disorder than a real glass has, and the composition may really crystallise or unmix. VASP then calculated the cells in r²SCAN+rVV10 at one k-point, without spin. A cell counts as relaxed if no force is over 0.15 eV/Å. A learned potential proposes how the ions follow a strain or a field, and directions in which it slides are pinned. That can leave one cell's modulus a fifth too high. The moduli are Voigt's averages, an upper bound. Neighbours are counted within 1.32 times the cation's usual distance to its three nearest anions, and their means are over the cations. The mean bond length averages each kind of bond's median. The formation energy is from the elements' crystals and molecules, whose runs had their own cutoff and k-meshes, with no correction. The electrons' responses are plain r²SCAN's. ε∞ is from our DFT code, by perturbation theory on a 3×3×3 mesh, with the cells as VASP had relaxed them. The ions' part of κ is VASP's, with Born charges from a finite field at one k-point. The spectrum is VASP's, of independent electrons on a 3×3×3 mesh, with the empty bands raised by HSE06's shift. Tauc's line is fitted where α is 30,000 to 200,000 per cm, and no gap is given where it ends well below the cells' lowest transitions. The index is at 633 nm, from our DFT code's ε∞, with that spectrum's dispersion.", "check_against_measurements": {"summary": "Against measurements on dense films and bulk glasses of oxides and oxynitrides, this method's mean error, and its root-mean-square error in a change, were: density 1% low and 5% (45 cases); Young's modulus 18% low and 21% (29 cases); index 1% high and 3% (34 cases); dielectric constant κ 3% low and 37% (76 cases); Tauc gap 13% low and 23% (31 cases, and 1 with no value). Over amorphous materials of all sorts, they were 1% high and 2% for 50 bond lengths, and 1% high and 13% for 53 coordination numbers. No formation energy or thermal conductivity was compared. Those cases had ε∞ from VASP's finite field at one k-point, so the index and κ with our DFT code's ε∞ haven't been compared with measurements.", "properties": {"density": {"bar": "met", "least_change_taken_as_resolved": "12%"}, "Young's modulus": {"bar": "missed, with an error in a change of 21% (23% among films), against a bar of 11% and 64% for predicting no change", "least_change_taken_as_resolved": "26%"}, "refractive index": {"bar": "missed, with an error in a change of 4.1% among films, against a bar of 3.5% and 19% for predicting no change", "least_change_taken_as_resolved": "7%"}, "dielectric constant κ": {"bar": "missed, with an error in a change of 37% (45% among films), against a bar of 15% and 90% for predicting no change", "least_change_taken_as_resolved": "57%"}, "mean bond length": {"bar": "missed, with an error in a change of 2.7% among films, against a bar of 2% and 22% for predicting no change", "least_change_taken_as_resolved": "4%"}, "mean coordination number": {"bar": "missed, with an error in a change of 13% (15% among films), against a bar of 10% and 69% for predicting no change", "least_change_taken_as_resolved": "17%"}}}, "density_g_per_cm3": {"mean": 6.214, "standard_error": 0.028, "cells": 6}, "youngs_modulus_gpa": {"mean": 115.393, "standard_error": 1.793, "cells": 6}, "refractive_index": {"mean": 2.131, "standard_error": 0.013, "cells": 4}, "static_dielectric_constant": {"mean": 15.183, "standard_error": 0.771, "cells": 4}, "mean_coordination": {"mean": 5.012, "standard_error": 0.019, "cells": 6}, "mean_bond_length_angstrom": {"mean": 2.034, "standard_error": 0.003, "cells": 6}, "formation_energy_ev_per_atom": {"mean": -1.681, "standard_error": 0.005, "cells": 6}, "reuss_lower_bound_on_youngs_modulus_gpa": 106.292, "neighbours": {"O": {"Sn": {"number": 1.749, "median_distance_angstrom": 2.069}, "Zn": {"number": 1.755, "median_distance_angstrom": 1.998}}, "Sn": {"O": {"number": 5.815, "median_distance_angstrom": 2.069}}, "Zn": {"O": {"number": 4.406, "median_distance_angstrom": 1.998}}}, "notes_on_the_results": {"remarks": ["HSE06's highest filled and lowest empty levels at Γ, which may be a defect's, lie 2.19, 2.34, 2.31, 2.23 eV apart in the cells. It puts the six levels on each side of the gap 1.21 eV further apart, on average, than r²SCAN does.", "No Tauc gap is given, since the fitted line ends below the cells' lowest transitions.", "The cells' own indices are 2.146, 2.149, 2.135, 2.092, and those cells' mean density is 6.228 g/cm³."]}, "run_times": ["melt and quench on the learned potential PET-MAD-S 1.6 (100 atoms): 2,194 s on 16 vCPUs (Intel Xeon).", "r²SCAN response to a field in our DFT code, 4 runs (100 to 102 atoms): 27 to 34 s each on one H100."]}